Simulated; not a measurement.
{"material": "amorphous Si₅₄Al₄₆ oxide", "family": "silicate glasses and oxynitrides", "design": {"base": "Si", "second": "Al", "second_percent": 46, "third": null, "third_percent": 0, "fourth": null, "fourth_percent": 0, "nitrogen": 0}, "nominal_atomic_percent": {"Al": 16.61, "O": 63.9, "Si": 19.49}, "method": "The learned potential PET-MAD-S 1.6 cooled 6 melts of about 97 atoms (starting temperature 3800 to 4200 K) at 84 to 92 K/ps, with its pressure corrected to DFT's, to 45% of their starting temperature, and then to 300 K in a few ps. r²SCAN+rVV10 then relaxed each glass's atoms and volume at 0 K. Springs kept the hot anions from pairing. So fast a quench leaves more disorder than a real glass has, and the composition may really crystallise or unmix. VASP then calculated the cells in r²SCAN+rVV10 at one k-point, without spin. A learned potential proposes how the ions follow a strain or a field, and directions in which it slides are pinned. That can leave one cell's modulus a fifth too high. The moduli are Voigt's averages, an upper bound. Neighbours are counted within 1.32 times the cation's usual distance to its three nearest anions, and their means are over the cations. The mean bond length averages each kind of bond's median. The formation energy is from the elements' crystals and molecules, with no correction. The electrons' responses are plain r²SCAN's. The spectrum is of independent electrons on a finer mesh, with the empty bands raised by HSE06's shift. Tauc's line is fitted where α is 30,000 to 200,000 per cm, and no gap is given where it ends well below the cells' lowest transitions. The index is at 633 nm, from ε∞ in a finite field, with that spectrum's dispersion.", "check_against_measurements": {"summary": "Against measurements on dense films and bulk glasses of oxides and oxynitrides, this method's mean error, and its root-mean-square error in a change, were: density 1% low and 5% (45 cases); Young's modulus 18% low and 21% (29 cases); index 1% high and 3% (34 cases); dielectric constant κ 3% low and 37% (76 cases); Tauc gap 13% low and 23% (31 cases, and 1 with no value). Over amorphous materials of all sorts, they were 1% high and 2% for 50 bond lengths, and 1% high and 13% for 53 coordination numbers. No formation energy or thermal conductivity was compared.", "properties": {"density": {"bar": "met", "least_change_taken_as_resolved": "12%"}, "Young's modulus": {"bar": "missed, with an error in a change of 21% (23% among films), against a bar of 11% and 64% for predicting no change", "least_change_taken_as_resolved": "26%"}, "refractive index": {"bar": "missed, with an error in a change of 4.1% among films, against a bar of 3.5% and 19% for predicting no change", "least_change_taken_as_resolved": "7%"}, "dielectric constant κ": {"bar": "missed, with an error in a change of 37% (45% among films), against a bar of 15% and 90% for predicting no change", "least_change_taken_as_resolved": "57%"}, "Tauc gap": {"bar": "missed, with an error in a change of 23%, against a bar of 9% and 39% for predicting no change", "least_change_taken_as_resolved": "26%"}, "mean bond length": {"bar": "missed, with an error in a change of 2.7% among films, against a bar of 2% and 22% for predicting no change", "least_change_taken_as_resolved": "4%"}, "mean coordination number": {"bar": "missed, with an error in a change of 13% (15% among films), against a bar of 10% and 69% for predicting no change", "least_change_taken_as_resolved": "17%"}}}, "density_g_per_cm3": {"mean": 2.588, "standard_error": 0.019, "cells": 6}, "youngs_modulus_gpa": {"mean": 83.666, "standard_error": 3.332, "cells": 6}, "refractive_index": {"mean": 1.548, "standard_error": 0.005, "cells": 4}, "static_dielectric_constant": {"mean": 5.618, "standard_error": 0.175, "cells": 4}, "tauc_gap_ev": {"mean": 6.317, "standard_error": 0.054, "cells": 4}, "mean_coordination": {"mean": 4.152, "standard_error": 0.012, "cells": 6}, "mean_bond_length_angstrom": {"mean": 1.703, "standard_error": 0.002, "cells": 6}, "formation_energy_ev_per_atom": {"mean": -3.025, "standard_error": 0.002, "cells": 6}, "neighbours": {"Al": {"O": {"number": 4.312, "median_distance_angstrom": 1.793}}, "O": {"Al": {"number": 1.113, "median_distance_angstrom": 1.793}, "Si": {"number": 1.231, "median_distance_angstrom": 1.621}}, "Si": {"O": {"number": 4.018, "median_distance_angstrom": 1.621}}}, "spectrum": {"note": "Near and below the gap it includes the defect states that so fast a quench leaves.", "photon_energy_ev": [5.3, 5.8, 6.3, 6.8, 7.3, 7.8, 8.3, 8.8, 9.3], "epsilon_2": [0.0, 0.004, 0.012, 0.047, 0.147, 0.261, 0.427, 0.63, 0.795]}, "notes_on_the_results": {"remarks": ["HSE06's highest filled and lowest empty levels at Γ, which may be a defect's, lie 5.91, 5.89, 5.81, 5.85 eV apart in the cells. It puts the six levels on each side of the gap 1.15 eV further apart, on average, than r²SCAN does.", "Tauc's line is fitted to the cells' mean r²SCAN spectrum of independent electrons, raised by that much, where α is 30,000 to 200,000 cm⁻¹. α first reaches 10,000 cm⁻¹ at 6.85 eV and 100,000 cm⁻¹ at 8.30 eV.", "The cells' own indices are 1.556, 1.545, 1.536, 1.554, and those cells' mean density is 2.569 g/cm³."]}, "run_times": ["melt and quench on the learned potential PET-MAD-S 1.6, 3 runs (97 atoms): 6,291 to 6,544 s each on 4 vCPUs (AMD EPYC).", "r²SCAN+rVV10 relaxation in VASP, 6 runs (97 atoms): 187 to 283 s each on 16 vCPUs (AMD EPYC, Intel Xeon).", "r²SCAN response to a field in VASP, 4 runs (97 atoms): 554 to 899 s each on 16 vCPUs (AMD EPYC, Intel Xeon).", "r²SCAN+rVV10 force constants in VASP, 4 runs (97 atoms): 357 to 645 s each on 16 vCPUs (AMD EPYC, Intel Xeon).", "r²SCAN+rVV10 elastic constants in VASP, 6 runs (97 atoms): 476 to 868 s each on 16 vCPUs (AMD EPYC, Intel Xeon).", "HSE06 levels in VASP, 4 runs (97 atoms): 97 to 128 s each on 16 vCPUs (AMD EPYC).", "r²SCAN optical spectrum in VASP, 4 runs (97 atoms): 297 to 627 s each on 16 vCPUs (AMD EPYC, Intel Xeon).", "melt and quench on the learned potential PET-MAD-S 1.6 (with VASP's single points, to correct its pressure), 3 runs (97 atoms): 6,417 to 6,493 s each on 4 vCPUs (AMD EPYC).", "r²SCAN response to a field in VASP (again, by damped steps, as the Born charges had missed their sum rule), 2 runs (97 atoms): 1,303 to 1,658 s each on 16 vCPUs (AMD EPYC)."]}